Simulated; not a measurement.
{"formula": "KCl", "space_group": "Fm-3m", "property": "sound speeds, the Debye temperature, and rough estimates of the thermal conductivity", "method": {"name": "Christoffel's equation for sound, starting from the crystal as relaxed in vdW-DF3-opt2", "program": "VASP 6.6.1", "run_in": "vdW-DF3-opt2", "by_quantity": ["Debye temperature, longitudinal speed of sound, transverse speed of sound: vdW-DF3-opt2, from the elastic constants"], "in_general": "The elastic constants, from strained cells in the ground state's own method, give the speeds and the Debye temperature. Cahill's model gives the conductivity of a glass, and Slack's formula a rough one for the crystal, with no scattering calculated and the anharmonicity guessed from Poisson's ratio. In our test on 51 measured crystals, with r²SCAN's elastic constants, Slack's was typically off by a factor of 2.6, either way. The ground state's own program gives the stresses. Our own scripts fit the elastic constants to them, and apply the published formulas."}, "structure": {"cell": {"a": 6.223}, "sites": [["K", "4a", 0, 0, 0], ["Cl", "4b", 0.5, 0.5, 0.5]], "relaxed_in": "vdW-DF3-opt2", "starting_structure": "a measured one from the Crystallography Open Database"}, "values": {"longitudinal_sound_speed_of_a_polycrystal_in_km/s": 4.13, "shear_sound_speed_of_a_polycrystal_in_km/s": 2.3, "Debye_mean_of_the_sound_speeds_in_km/s": 2.45, "highest_sound_speed_in_any_direction_in_km/s": 5.0, "lowest_sound_speed_in_any_direction_in_km/s": 1.74, "acoustic_impedance_of_a_polycrystal_in_MRayl": 8.5, "Debye_temperature_from_the_elastic_constants_in_K": 234, "least_lattice_thermal_conductivity_at_300_K_by_Cahill's_model_in_W/(m_K)": 0.48, "lattice_thermal_conductivity_at_300_K_by_Slack's_formula_in_W/(m_K)": 3.7}, "notes_on_the_results": {"notes": ["Sound, from the elastic constants by VASP's vdW-DF3-opt2: in a polycrystal 4.13 km/s lengthwise and 2.30 in shear, from a bulk modulus of 20.5 GPa, a shear modulus of 10.9 GPa and a density of 2.05 g/cm³. Its acoustic impedance is 8.5 MRayl.", "The three waves' speeds in km/s are 5.00, 1.74 and 1.74 along a. Over all directions they range from 1.74 to 5.00.", "Debye temperature: 234 K, from a mean speed of 2.45 km/s, which is over the single crystal's directions and weights the slowest waves most.", "Cahill's model gives 0.48 W/(m K) at 300 K for the conductivity that its lattice would have as a glass, which is roughly the least that it could have.", "Slack's formula gives 3.7 W/(m K) at 300 K, for 2 atoms in the primitive cell and a Grüneisen parameter of 1.62, which is only guessed from Poisson's ratio, 0.27. No scattering of phonons was calculated."]}, "run_times": {"this_calculation": ["The learned potential PET-OMat, finite-difference Hessian to precondition DFT's relaxation, 2 runs (2 atoms): 1 s each on 4 vCPUs (AMD EPYC).", "VASP, vdW-DF3-opt2 relaxation in a fixed cell for the elastic constants, 2 runs (2 atoms, 7×7×7 k-mesh, 1 step): 14 to 21 s each on 16 vCPUs (AMD EPYC).", "Together these used 9.5 vCPU-minutes."]}}